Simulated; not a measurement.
{"formula": "Au2InSb", "space_group": "Amm2", "property": "Bader charges", "method": {"name": "r²SCAN, with Bader's analysis of the density", "program": "our DFT code", "known_error": "In our tests on over 100 crystals, our DFT code's and VASP's mean charges of an element differed by 0.01 e in the median, and by about 0.3 e at most, in perchlorates, where our DFT code's match a calculation with all the electrons."}, "notes": ["Sites are numbered by element in the order of the structure's list, and are given only where an element's atoms differ by 0.05 e or more.", "A Bader charge is not an oxidation state: in a salt it's usually smaller, and in an alloy it also counts how the atoms share the space.", "Our own script averages the atoms' charges, and gives any maximum of the density on a bond between two like atoms of a non-metal or metalloid to those atoms.", "Electrons between the atoms, as in an electride, count as an atom's unless the density has a maximum there.", "The values leave out spin–orbit coupling."], "values": {"mean_charges_e": {"Au": -0.63, "In": 0.77, "Sb": 0.5}, "charges_of_unlike_sites_e": {"Au1": -0.6, "Au2": -0.66}, "mean_basin_volumes_Å3": {"Au": 23.0, "In": 19.0, "Sb": 22.6}}, "structure": {"cell": {"a": 4.042, "b": 4.009, "c": 10.82}, "sites": [["Au", "2a", 0, 0, 0], ["Au", "2b", 0.5, 0, 0.1969], ["In", "2a", 0, 0, 0.738], ["Sb", "2b", 0.5, 0, 0.4539]], "relaxed_in": "r²SCAN", "starting_structure": "a calculated one from the Alexandria database"}, "ground_state": {"method": "r²SCAN", "program": "our DFT code", "energy_above_hull_meV_per_atom": 57, "magnetic_order": "none"}, "notes_on_the_results": {"notes": ["The remaining notes are on the crystal's structure and ground state.", "The crystal lies 57 meV per atom above another structure of this formula, one built by analogy with a form of Pt₂InSb, in space group P-6m2."]}, "run_times": {"this_property": ["Our DFT code, r²SCAN single point with Bader charges (4 atoms, 2,496 k-points): 85 s on 4 vCPUs (Intel Xeon)."]}}